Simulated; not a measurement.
{"formula": "Ce", "space_group": "Fm-3m", "property": "phonon-limited electrical resistivity", "method": {"name": "Harmonic phonons and their coupling to the electrons by linear response in PBEsol, with spin–orbit coupling, and then the Boltzmann equation, whose result our own script scales to the converged plasma energy", "program": "dft", "known_error": "In our tests on 16 heavy metals it gave 0.6 to 1.3 times the measured resistivities, and typically 0.85 times, but no crystal in those tests has f electrons among its bands."}, "notes": ["The mesh of phonons stands for a supercell 16 Å wide. The electrons' smearing of 0.4 eV, with which the phonons were calculated, can hide a weak charge-density wave. For the sums over the Fermi surface, the phonons and their coupling were interpolated onto a much denser mesh.", "The wire is a square one along an edge of the cubic cell, whose walls scatter every electron diffusely. Wires in other directions may differ: in our two tests on cubic metals, they gave up to 7% more in NiAl, and about twice as much in ReO₃.", "In our tests on 19 superconductors, which were without spin–orbit coupling, λ in PBEsol missed the value inferred from experiment by a factor of 1.4 on average.", "It's in PBEsol since we don't run r²SCAN's linear response with spin–orbit coupling.", "The remaining notes are on the crystal's structure and ground state.", "r²SCAN leaves the 4f electron of trivalent Ce at the Fermi level, which can make an insulator a metal. A partly filled 4f shell has several states in r²SCAN, and a calculation can end in one that is up to 0.1 eV per atom above the lowest."], "caution": "Some of these results are doubtful; see the notes after them.", "structure": {"cell": {"a": 4.664}, "sites": [["Ce", "4a", 0, 0, 0]], "relaxed_in": "r²SCAN", "starting_structure": "a measured one from the Crystallography Open Database"}, "values": {"resistivity_300K_microohm_cm": 16, "resistivity_rise_300K_percent_per_K": 0.34, "resistivity_77K_microohm_cm": 3.4, "resistivity_of_8nm_wire_along_best_of_three_axes_300K_microohm_cm": 27, "current_weighted_mean_free_path_300K_nm": 5.4, "drude_lifetime_300K_fs": 14, "electronic_thermal_conductivity_by_wiedemann_franz_300K_W_per_m_K": 45, "plasma_energy_eV": 4.7, "root_mean_square_fermi_speed_1e6_m_per_s": 0.32, "states_of_both_spins_at_fermi_level_per_eV_per_atom": 1.95, "electron_phonon_coupling_lambda": 0.28, "transport_electron_phonon_coupling": 0.33, "phonon_energy_below_which_half_of_the_transport_coupling_lies_meV": 10, "phonon_energy_below_which_half_of_the_resistivity_at_77K_lies_meV": 9.5}, "measured": ["The measured resistivity is 74.4 μΩ cm, at room temperature, on a polycrystal (quoted by Wikipedia).", "A measured resistivity includes scattering by defects, and in a magnet by spins.", "Measured on Ce (fcc, Fm-3m): resistivity 81 μΩ cm.", "Measured on Ce (fcc, Fm-3m): resistivity 76.9 μΩ cm.", "Measured on Ce (fcc, Fm-3m): resistivity 77 μΩ cm (273 K)."], "ground_state": {"method": "r²SCAN", "program": "dft", "energy_above_hull_meV_per_atom": 0, "magnetic_order": "none"}, "notes_on_the_results": {"notes": ["The values aren't for the structure given, but for the one to which it relaxes again in PBEsol without spin–orbit coupling, where its volume is 5.4% smaller.", "In μΩ cm, the resistivity is 1207 times the transport coupling, λ_tr, over the square of the plasma energy in eV, times 0.98 for how fully 300 K excites the phonons, and times 0.91 for the rest: the current favours the states that scatter least, and the bands change within kT of the Fermi level. The rise with temperature and the value at 77 K are by Ziman's formula, which at 77 K lay 10 to 80% above the full Boltzmann equation in our tests.", "The mean free path isn't scaled to the converged plasma energy, and its convergence with the mesh for the Fermi surface wasn't checked. With an eighth of the points on the mesh for the Fermi surface, the resistivity comes out 4% higher, and the wire's differs by 2%. The full mesh's density of states is within 3% of the converged one. The phonons' own mesh wasn't refined. The phonons were calculated directly at none of the wavevectors that would double the primitive cell, so an instability there could be missed.", "PBEsol treats the f electrons of Ce as ordinary band electrons, which is wrong where they are nearly localised. Their repulsion, which is left out, makes them heavier and scatters the carriers, so the real resistivity may be several times higher.", "The remaining notes are on the crystal's structure and ground state.", "Its volume ends 26% smaller and its cell's a ends 10% shorter than in the measured structure from which it began, which is beyond the usual error."]}, "run_times": {"this_property": ["PBEsol single point (1 atom, 7×7×7 k-mesh): 2 s on 4 vCPUs (AMD EPYC).", "PBEsol relaxation, 2 runs (1 atom, 5 steps): 4 s (15×15×15 k-mesh) and 4 s (21×21×21 k-mesh) on 4 vCPUs (AMD EPYC).", "PBEsol+SOC DFPT electron–phonon coupling with its ground state, Boltzmann resistivity and Eliashberg equations (1 atom, 15×15×15 k-mesh, 5×5×5 q-mesh, 36×36×36 fine k- and q-mesh): 4.7 min on 60 vCPUs (AMD EPYC).", "Together these used 4.7 vCPU-hours."]}}